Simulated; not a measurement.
{"formula": "NaNbO3", "space_group": "Pbcm", "property": "relaxed structure and ground state", "method": {"name": "vdW-DF3-opt2", "program": "VASP 6.6.1", "in_general": "The crystal is relaxed with density functional theory in VASP, a plane-wave PAW code, using vdW-DF3-opt2, a nonlocal van der Waals functional, with spin. DFT starts from a learned potential's guess (PET-MAD or PET-OMat) where that lies near the starting structure, and from the starting structure too where the guess goes far. A few collinear magnetic orders are tried wherever a moment survives, and the relaxation keeps the starting symmetry unless such an order lowers it. All this is at 0 K, for perfectly ordered crystals, without zero-point energy, spin–orbit coupling or a Hubbard U. VASP gives the energies, forces and stresses, and our own optimiser moves the atoms and the cell, with the stress corrected for the finite cutoff."}, "values": {"volume_Å3_per_atom": 11.88, "density_g_per_cm3": 4.58, "formation_energy_eV_per_atom": -2.69, "band_gap_eV": 2.42, "least_direct_gap_eV": 2.42, "magnetic_order": "none"}, "structure": {"cell": {"a": 5.503, "b": 5.576, "c": 15.493}, "sites": [["Na", "4c", 0.2569, 0.25, 0], ["Na", "4d", 0.2591, 0.2061, 0.25], ["Nb", "8e", 0.2444, 0.7266, 0.1252], ["O", "4c", 0.681, 0.25, 0], ["O", "4d", 0.179, 0.7747, 0.25], ["O", "8e", 0.0418, 0.0445, 0.1075], ["O", "8e", 0.4582, 0.0349, 0.6433]], "relaxed_in": "vdW-DF3-opt2", "starting_structure": "a measured one from the Crystallography Open Database", "before_relaxation": {"space_group": "Pbcm", "cell": {"a": 5.501, "b": 5.562, "c": 15.537}, "sites": [["Na", "4c", 0.229, 0.25, 0], ["Na", "4d", 0.229, 0.217, 0.25], ["Nb", "8e", 0.2531, 0.7344, 0.1251], ["O", "4c", 0.678, 0.25, 0], ["O", "4d", 0.213, 0.778, 0.25], ["O", "8e", 0.035, 0.022, 0.113], ["O", "8e", 0.477, 0.051, 0.651]]}}, "measured": ["Measured at an unlisted temperature: a = 5.501 Å, b = 5.562 Å and c = 15.537 Å (Mishchuk et al., Inorganic Materials, 2004; COD 9014348). The relaxed volume is the same. In the measured cell, the relaxed fractional coordinates put every atom within 0.19 Å of its measured place."], "notes_on_the_results": {"notes": ["Relaxed NaNbO₃: space group Pbcm, 40 atoms in the primitive cell, 11.88 Å³ per atom, 4.58 g/cm³", "Neighbours: Na1 has 9 O (3 at 2.33 to 2.34 and 6 at 2.76 to 2.86 Å) [3 more O at 3.15 to 3.17 Å]. Na2 has 8 O at 2.44 to 2.67 Å [2 more O at 3.12 to 3.20 Å]. Nb has 6 O at 1.89 to 2.13 Å [NbO₆ octahedron, uneven bonds, angles 84 to 97°]. O1 and O3 have 2 Nb at 1.89 to 2.11 Å (150 to 156° apart) and 3 Na (1 at 2.33 to 2.34 and 2 at 2.67 to 2.86 Å). O2 has 2 Nb at 1.98 Å (154° apart) and 2 Na at 2.44 and 2.45 Å. O4 has 2 Nb at 1.89 and 2.13 Å (160° apart) and 3 Na (1 at 2.45, 1 at 2.64 and 1 at 2.76 Å). The shortest Na–Nb distance is 3.29 Å, Na–Na 3.85 Å and Nb–Nb 3.87 Å.", "DFT ends in this structure both from the starting structure and from a learned potential's guess.", "Formation energy: −2.690 eV per atom, from bcc Na (space group Im-3m), bcc Nb (space group Im-3m) and O₂ molecules.", "Magnetism: no moments survive from a start with parallel spins.", "Band gap (vdW-DF3-opt2): 2.42 eV, direct, at Γ. The valence bands are as high at the zone-boundary point k = (0.5, 0.5, 0), to within 0.01 eV. Here k is in the reciprocal axes of the conventional cell."]}, "run_times": {"this_calculation": ["The learned potential PET-MAD, first guess at the structure, which DFT may not use (40 atoms): 10 s on 4 vCPUs (AMD EPYC).", "VASP, vdW-DF3-opt2 single point, 3 runs (40 atoms): from 4.8 min (50 k-points) to 15 min (12 k-points, spin-polarised, light settings) on 32 vCPUs (AMD EPYC), summing to 25 min.", "The learned potential PET-OMat, finite-difference Hessian to precondition DFT's relaxation, 2 runs (40 atoms): 18 s each on 4 vCPUs (AMD EPYC).", "VASP, vdW-DF3-opt2 relaxation, 2 runs (40 atoms): 10 min (9 k-points, 8 steps) and 15 min (12 k-points, 5 steps) on 32 vCPUs (AMD EPYC).", "VASP, vdW-DF3-opt2 single point with band energies (40 atoms, 18 k-points, bands at 85 k-points): 17 min on 32 vCPUs (AMD EPYC).", "Together these used 36 vCPU-hours."]}}